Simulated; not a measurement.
{"formula": "Na3LiSn2O6", "space_group": "C2/m", "property": "relaxed structure and formation energy", "method": {"name": "r²SCAN", "program": "dft", "known_error": "On oxides and halides in our tests, it missed measured formation enthalpies by 0.07 eV per atom and volumes by 1% on average. Its competing phases and elements may have used any of our builds. Put on one zero, their energies agreed within 0.13 meV per atom in nine of ten, but about one magnetic run in fifty ended in another state."}, "notes": ["A learned potential took the relaxation's first steps, and DFT finished it. No distortion of lower symmetry was looked for, except any that an order of spins or orbitals brings, so the crystal may be unstable against one.", "The values with spin–orbit coupling rest on a further run, with no atom moved. All the others leave it out.", "The hull is built from a list of measured and predicted phases of these elements, in the same method. Most of those were relaxed by a learned potential and then loosely by DFT, which in a few left the potential's cell as it was.", "A label such as Na1 counts that element's sites, in the structure's order.", "The formation energy is relative to bcc Na, bcc Li, grey Sn and O₂ molecules.", "Our list of phases has no other structure of this formula, so none was compared.", "The gap in r²SCAN is typically 20 to 30% too narrow, by our tests."], "structure": {"cell": {"a": 5.428, "b": 9.397, "c": 5.691, "beta": 108.52}, "sites": [["Na", "2a", 0, 0, 0], ["Na", "4g", 0, 0.3427, 0], ["Li", "2d", 0, 0.5, 0.5], ["Sn", "4h", 0, 0.1673, 0.5], ["O", "4i", 0.2165, 0, 0.7092], ["O", "8j", 0.2477, 0.323, 0.7105]], "relaxed_in": "r²SCAN", "before_relaxation": {"source": "a calculated one, made by putting other elements into a structure from the Materials Project or the Crystallography Open Database and relaxing it with the learned potential PET-OMat", "space_group": "C2/m", "cell": {"a": 5.514, "b": 9.53, "c": 5.789, "beta": 108.62}, "sites": [["Na", "2a", 0, 0, 0], ["Na", "4g", 0, 0.3419, 0], ["Li", "2d", 0, 0.5, 0.5], ["Sn", "4h", 0, 0.1672, 0.5], ["O", "4i", 0.2159, 0, 0.71], ["O", "8j", 0.2474, 0.3233, 0.7097]]}}, "values": {"formation_energy_eV_per_atom": -1.967, "energy_above_hull_meV_per_atom": 0, "cohesive_energy_eV_per_atom": 4.33, "band_gap_eV": 3.63, "gap_is_direct": false, "least_direct_gap_eV": 3.74, "density_g_per_cm3": 4.94, "volume_Å3_per_atom": 11.47, "magnetic_order": "none", "formation_energy_with_spin_orbit_eV_per_atom": -1.963, "band_gap_with_spin_orbit_eV": 3.64, "least_direct_gap_with_spin_orbit_eV": 3.74, "dimensions_of_bonding": 3, "is_polar": false, "nearest_neighbours_Å": {"Sn–O": 2.09, "Li–O": 2.22, "Na–O": 2.31}, "neighbours": {"Na1": "6 O (2 at 2.31 and 4 at 2.43 Å) [NaO₆ octahedron, angles 80 to 100°]", "Na2": "6 O (2 at 2.36, 2 at 2.38 and 2 at 2.44 Å) [NaO₆ octahedron, angles 79 to 103°]", "Li": "6 O (2 at 2.22 and 4 at 2.23 Å) [LiO₆ octahedron, angles 83 to 97°]", "Sn": "6 O at 2.09 Å [SnO₆ octahedron, angles 83 to 93°]", "O1": "2 Sn at 2.09 Å, 1 Li at 2.22 Å and 3 Na (1 at 2.31 and 2 at 2.38 Å)", "O2": "2 Sn at 2.09 Å, 1 Li at 2.23 Å and 3 Na (1 at 2.36, 1 at 2.43 and 1 at 2.44 Å)"}, "shortest_distances_of_other_pairs_Å": {"Na–Na": 2.96, "Li–Sn": 3.13, "Sn–Sn": 3.13, "Na–Li": 3.21, "Na–Sn": 3.25}, "lowest_mixture_of_other_formulas": [{"formula": "Na2SnO3", "space_group": "C2/m", "share_of_atoms": 0.75, "formation_energy_eV_per_atom": -1.925, "structure_is_from": "the Materials Project"}, {"formula": "Li2SnO3", "space_group": "C2/c", "share_of_atoms": 0.25, "formation_energy_eV_per_atom": -2.061}], "energy_above_that_mixture_meV_per_atom": -8}, "notes_on_the_results": {"notes": ["Through its 6 O, each Na shares edges with 6 Na, 2 Li and 4 Sn, and corners with 2 Li and 4 Sn. Through its 6 O, Li shares edges with 6 Na and 6 Sn, and corners with 6 Na. Through its 6 O, Sn shares edges with 6 Na, 3 Li and 3 Sn, and corners with 6 Na.", "The relaxed crystal is itself among the listed phases, one from Alexandria.", "No moments survive from a start with parallel spins.", "The band gap is indirect, from a point near k = (0.25, 1, −0.2) to Γ. The least direct gap lies at Γ. Here k is in the reciprocal axes of the conventional cell."]}, "run_times": {"relaxation_and_ground_state": ["The learned potential PET-MAD, first guess at the structure, which DFT may not use (12 atoms): 8 s on 4 vCPUs (AMD EPYC).", "r²SCAN single point, 3 runs (12 atoms): from 8 s (45 k-points) to 18 s (256 k-points) on 4 vCPUs (Intel Xeon), summing to 41 s.", "r²SCAN relaxation (12 atoms, 84 k-points, 5 steps): 15 s on 4 vCPUs (Intel Xeon).", "r²SCAN single point with band energies (12 atoms, 84 k-points, bands at 150 k-points): 7 s on 16 vCPUs (Intel Xeon).", "r²SCAN single point with band energies (12 atoms, 84 k-points, bands at 48 k-points): 12 s on 4 vCPUs (Intel Xeon).", "r²SCAN+SOC single point with band energies (12 atoms, 45 k-points, bands at 13 k-points): 9 s on 16 vCPUs (Intel Xeon).", "Together these used 9.3 vCPU-minutes."]}}